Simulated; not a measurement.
{"formula": "Ni5ZnGa2", "space_group": "I4/mmm", "property": "orbital make-up of the electronic states", "method": {"name": "r²SCAN, with Löwdin's projections of the states", "program": "our DFT code", "known_error": "In our tests on 61 crystals, our DFT code and VASP agreed within 0.05 eV on a centre and 1 point on a share nine times in ten, but another choice of orbitals often changes a share by 10 to 60% of itself, and typically moves a centre by 0.1 eV, or by 0.3 for an early metal's d and 0.7 for a metal's p."}, "notes": ["Our DFT code projects the states on free atoms' orbitals, made orthogonal by Löwdin's method, and our own script averages over energy, so counts and shares are approximate.", "A shell's centre is the mean energy of the middle 80% of its filled states, over all its element's atoms, and its marks are the means around their 10% and 90% points. Its count includes its share of the bonds, so a formally empty shell has one too.", "In our tests against measurement (in arXiv:1505.05245 and arXiv:2007.11150), r²SCAN put the d states of Zn and Cd 1.6 to 3.2 eV too high.", "Energies are from the Fermi level, and states are counted down to −12 eV, or −17 for Zn 3d, Ga 4s and Ga 4p. A shell may have gaps between its marks, so its centre is a mean and needn't be a level. Weight in a distant band can pull a mark far out, and the centre too.", "Densities of states are of both spins, and are converged to about 5%, except beside narrow peaks and in dips. Those at the Fermi level are averaged over about 0.1 eV, so beside a steep edge they take in its tail.", "The rest of the states lies in shells that aren't named, such as most elements' outer s, or in no orbital, as between the atoms. Most metals' empty p shells aren't projected on, so their neighbours' counts and shares take in part of that weight."], "structure": {"cell": {"a": 4.13, "c": 10.713}, "sites": [["Ni", "2a", 0, 0, 0], ["Ni", "8g", 0, 0.5, 0.1251], ["Zn", "2b", 0, 0, 0.5], ["Ga", "4e", 0, 0, 0.2438]], "relaxed_in": "r²SCAN", "starting_structure": "a calculated one from the Alexandria database"}, "values": {"filled_shells": {"Ni 3d": {"electrons_per_atom": 8.9, "centre_eV": -1.93, "lower_mark_eV": -3.6, "upper_mark_eV": -0.6}, "Zn 3d": {"electrons_per_atom": 9.9, "centre_eV": -7.45, "lower_mark_eV": -7.6, "upper_mark_eV": -6.9}, "Ga 4s": {"electrons_per_atom": 1.2, "centre_eV": -7.79, "lower_mark_eV": -10.8, "upper_mark_eV": -4.0}, "Ga 4p": {"electrons_per_atom": 2.6, "centre_eV": -4.64, "lower_mark_eV": -8.7, "upper_mark_eV": -1.6}}, "states_at_the_fermi_level_per_eV_per_atom": 0.52, "mean_states_per_eV_per_atom_in_ranges_from_the_fermi_level": {"−1.5 to 0 eV": 1.42, "−0.3 to 0 eV": 0.63, "0 to 0.3 eV": 0.52, "0 to 1.5 eV": 0.39}, "shares_at_the_fermi_level_percent": {"Ni 3d": 75, "Ga 4p": 11, "Ga 4s": 2, "the rest": 12}, "states_at_the_fermi_level_per_eV_per_atom_of_its_element": {"Ni 3d": 0.62, "Zn 3d": 0.009, "Ga 4s": 0.039, "Ga 4p": 0.23}}, "ground_state": {"method": "r²SCAN", "program": "our DFT code", "energy_above_hull_meV_per_atom": 67, "magnetic_order": "none"}, "notes_on_the_results": {"notes": ["Within 1.5 eV of the Fermi level the density of states, per eV and atom and averaged over about 0.1 eV, is highest (3.32) at −0.75 eV. It stays above half of that from −0.88 to −0.63 eV. Within 1.5 eV of the Fermi level it is lowest (0.27) at the upper end of that range.", "The remaining notes are on the crystal's structure and ground state.", "The crystal lies 67 meV per atom above another structure of this formula, one built by analogy with a form of Ni₅Ga₂Al, in space group Cmmm."]}, "run_times": {"this_property": ["Our DFT code, r²SCAN single point with density of states (8 atoms, 9×9×9 k-mesh, 17×17×17 k-mesh for the density of states): 17 s on 16 vCPUs (AMD EPYC)."]}}